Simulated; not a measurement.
{"formula": "Gd3FeO6", "space_group": "Cmc2_1", "property": "lattice thermal conductivity", "of": {"temperature_K": 600}, "method": {"name": "the phonons' Boltzmann equation with three-phonon, four-phonon and isotope scattering but none by spins, and wave-like tunnelling between branches, on forces from r²SCAN+U", "program": "The DFT code, phono3py 4.13 and FourPhonon 1.3, with our own scripts for the force constants", "known_error": "In our test of r²SCAN near 300 K on 7 crystals with such strongly damped phonons, it was typically a factor of 1.4 from the measured value, and mostly too low. None of those was a metal or a magnet, or held hydrogen."}, "notes": ["The crystal is taken as perfectly ordered, and any mixing of its elements on one kind of site, as in a solid solution, would usually lower the conductivity, and greatly if their masses differ widely.", "The conductivity is a mean over directions, for the perfect lattice as it is at 0 K, whether or not that survives to this temperature.", "The force constants were fitted to the forces in 70 randomly displaced supercells, with Born charges found by perturbation theory with PBEsol+U, on the crystal as relaxed in that, with a U of 3.5 eV on Fe.", "The strongest bonds set the cubic forces' share, which says little of a loosely held atom.", "The carriers' medians are weighted by the heat that each mode carries, and that of the free path needn't be the product of the other two. These medians follow whichever modes still carry the heat, so more scattering can raise them.", "Branches are counted from the lowest at each wavevector.", "The phonons' mesh has 270 wavevectors, and a listed mode's share of the heat is that of all its equivalent wavevectors together. The modes nearest Γ also stand for the longer waves that the mesh misses, so their shares, and those of the lowest frequencies, depend on the mesh.", "Tunnelling between branches is in the conductivity, and is left out of the shares of the heat and of the medians.", "An element's sites are numbered in the order in which the structure lists them.", "The heat capacity and the diffusivity too are the vibrations' alone.", "Wavevectors q are in the reciprocal axes of the conventional cell.", "The remaining notes are on the crystal's structure and ground state.", "In our tests on oxides, the gap in r²SCAN with a U missed measured ones by 0.5 eV on average, and was about as often too wide as too narrow.", "r²SCAN+U can choose the wrong magnetic order, or give one to a crystal that really has none."], "caution": "Some of these results are doubtful; see the notes after them.", "values": {"conductivity_W_per_m_K": 2.5, "conductivity_by_axis_W_per_m_K": {"a": 2.4, "b": 2.1, "c": 3.1}, "isotopically_pure_conductivity_W_per_m_K": 2.5, "conductivity_in_100_nm_grains_W_per_m_K": 2.0, "conductivity_by_axis_within_one_100_nm_grain_W_per_m_K": {"a": 1.9, "b": 1.7, "c": 2.4}, "frequency_below_which_heat_is_carried_in_100_nm_grains_cm-1": {"50%": 55, "90%": 190}, "percent_of_heat_by_the_lowest_three_branches_in_100_nm_grains": 69, "lattice_thermal_diffusivity_mm2_per_s": 0.9, "isochoric_heat_capacity_MJ_per_m3_K": 2.81, "heat_carriers": {"median_free_path_nm": 27, "median_speed_km_per_s": 2.7, "median_lifetime_ps": 8.1, "percent_of_heat_capacity_that_carries_half_the_heat": 0.43}, "frequency_below_which_heat_is_carried_cm-1": {"50%": 51, "90%": 149}, "percent_of_heat_by_frequency_cm-1": {"0 to 50": 49, "50 to 100": 34, "100 to 150": 7, "150 to 200": 3, "200 to 250": 1, "250 to 300": 1, "300 to 350": 1, "over 350": 4}, "percent_of_heat_by_branch": {"1": 20, "2": 32, "3": 25, "4": 5, "5": 2, "6": 1, "7 to 60": 17}, "modes_that_carry_the_most_heat": [{"branch": 3, "at": "q = (0, 0, 1/9)", "equivalent_wavevectors": 2, "frequency_cm-1": 41, "speed_km_per_s": 6.0, "lifetime_ps": 22, "percent_of_heat": 6.4}, {"branch": 2, "at": "q = (1/5, 0, 1/9)", "equivalent_wavevectors": 4, "frequency_cm-1": 33, "speed_km_per_s": 3.2, "lifetime_ps": 28, "percent_of_heat": 4.6}, {"branch": 3, "at": "q = (1/5, 0, 0)", "equivalent_wavevectors": 2, "frequency_cm-1": 42, "speed_km_per_s": 5.5, "lifetime_ps": 15, "percent_of_heat": 4.1}, {"branch": 3, "at": "q = (0, 1/3, 0)", "equivalent_wavevectors": 2, "frequency_cm-1": 54, "speed_km_per_s": 5.2, "lifetime_ps": 9.7, "percent_of_heat": 3.4}, {"branch": 2, "at": "q = (1/5, 1/3, 0)", "equivalent_wavevectors": 4, "frequency_cm-1": 38, "speed_km_per_s": 3.0, "lifetime_ps": 19, "percent_of_heat": 3.3}, {"branch": 3, "at": "q = (1/5, 0, 1/9)", "equivalent_wavevectors": 4, "frequency_cm-1": 54, "speed_km_per_s": 5.1, "lifetime_ps": 8.1, "percent_of_heat": 3.3}, {"branch": 2, "at": "q = (0, 1/3, 1/9)", "equivalent_wavevectors": 4, "frequency_cm-1": 38, "speed_km_per_s": 3.2, "lifetime_ps": 15, "percent_of_heat": 3.0}, {"branch": 2, "at": "q = (1/5, 1/3, 1/9)", "equivalent_wavevectors": 8, "frequency_cm-1": 42, "speed_km_per_s": 2.7, "lifetime_ps": 12, "percent_of_heat": 3.0}], "heat_capacity_weighted_anharmonic_linewidth_percent_of_frequency": 4.6, "cubic_forces_at_classical_thermal_displacements_percent_of_harmonic": 23, "four_phonon_percent_of_heat_carrying_phonons_scattering": 10, "tunnelling_percent_of_conductivity": 21}, "structure": {"cell": {"a": 8.974, "b": 11.26, "c": 5.505}, "sites": [["Gd", "4a", 0, 0.1031, 0], ["Gd", "8b", 0.1927, 0.3943, 0.0451], ["Fe", "4a", 0, 0.3081, 0.5762], ["O", "4a", 0, 0.284, 0.2372], ["O", "4a", 0, 0.4605, 0.7251], ["O", "8b", 0.1571, 0.2372, 0.7536], ["O", "8b", 0.1603, 0.0152, 0.2734]], "relaxed_in": "r²SCAN+U (U = 2.5 eV on Fe)", "starting_structure": "a calculated one from the Materials Project"}, "ground_state": {"method": "r²SCAN+U", "program": "dft", "energy_above_hull_meV_per_atom": 9, "magnetic_order": "ferrimagnetic", "kind_of_order_is_decided_in_this_method": false}, "notes_on_the_results": {"notes": ["The forces are those of the ferrimagnetic state that was calculated, at 0 K. Its spins then have less symmetry than the crystal, so the fit averages the force constants over their domains, and misses the harmonic forces by 0.2%. Heat that the spins carry is left out, and so is their scattering of phonons. That scattering would lower the lattice's part, above all where the spins are disordered. In our test at 300 K, MnF₂, MnO and MnTe, and NiO and Fe₂O₃ with a U, came out at 0.7 to 1.4 times their measured conductivities, but Cr₂O₃ at 3.4 times.", "The conductivity would be 9% higher without four-phonon scattering, and unchanged in the relaxation-time approximation.", "Our own correction for the longest sound waves, which phono3py's mesh samples poorly, gives 15% of the conductivity.", "The grains' walls are taken to scatter every phonon. The conductivity in grains includes 0.53 W/(m K) of tunnelling, which was calculated again with the walls' scattering added to the modes' widths. The values by axis within one grain include tunnelling.", "Tunnelling isn't calculated again for the mean values without four-phonon scattering and with one isotope of each element, but is held at 0.53 W/(m K).", "By the fitted force constants, the lowest optical mode at Γ is 74 cm⁻¹, with 85% of its kinetic energy on Gd (66% on Gd2 and 19% on Gd1); and the lowest mode of the waves that double the cell, at q = (1/2, 1/2, 0), is 59 cm⁻¹, moving the atoms mostly along c, with 85% of its kinetic energy on Gd (43% on Gd2 and 42% on Gd1) and 10% on O. A mode can be low because its atoms are heavy, so these shares needn't show which atom is held most loosely.", "At 600 K its phonons are strongly damped. Heat then also shifts their frequencies, which is left out, and can change the value by a third or more.", "A separate calculation of its harmonic spectrum, by frozen waves, found no imaginary mode at its own wavevectors.", "The remaining notes are on the crystal's structure and ground state.", "The magnetic order is undecided, since the lowest states are too close to rank with confidence.", "The gap depends on the order: in r²SCAN+U and on the same k-points, another state, with opposed spins and no net moment, has a gap that is 0.09 eV wider."]}, "run_times": {"this_property": ["Drawing of randomly displaced supercells: 2 s on 4 vCPUs (Intel Xeon).", "r²SCAN+U single point, 60 runs (spin-polarised): from 41 s (60 atoms, 4 k-points) to 5.3 min (100 atoms, 4 k-points) on 4 vCPUs, summing to 2.2 h.", "r²SCAN+U single point, 12 runs (spin-polarised): from 22 s (80 atoms, 4 k-points) to 59 s (100 atoms, 4 k-points) on 16 vCPUs, summing to 6.7 min.", "r²SCAN+U single point, 2 runs (spin-polarised): 4 s (100 atoms, 4 k-points) and 4 s (80 atoms, 2×2×2 k-mesh) on one H100 GPU.", "PBEsol+U single point, 2 runs (20 atoms, spin-polarised): 49 s (30 k-points) and 2.3 min (147 k-points) on 4 vCPUs (Intel Xeon).", "PBEsol+U relaxation (20 atoms, 30 k-points, spin-polarised, 7 steps): 19 s on 16 vCPUs (AMD EPYC).", "PBEsol+U single point with band energies (20 atoms, 147 k-points, bands at 79 k-points, spin-polarised): 39 s on 16 vCPUs (AMD EPYC).", "PBEsol+U single point with band energies, 2 runs (20 atoms, 147 k-points, spin-polarised): 1.8 min (bands at 35 k-points) and 2.6 min (bands at 15 k-points) on 4 vCPUs (Intel Xeon).", "PBEsol+U DFPT permittivity and Born charges with their ground state (20 atoms, 54 k-points, 96-point k-mesh for the field's response in a reduced basis, spin-polarised): 3.4 min on one H100 GPU.", "phono3py and FourPhonon, phonon Boltzmann transport with three-phonon scattering and randomly sampled four-phonon processes, after a fit of force constants to given forces (20 atoms, 270 three-phonon q-points): 5.1 min on 16 vCPUs (Intel Xeon).", "Together these used 13 vCPU-hours and 3.5 min of an H100."]}}